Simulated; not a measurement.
{"material": "amorphous SiO₂/largely crystalline HfO₂ with an oxide layer of 75% Lu and 25% Ge", "family": "dipole layers between amorphous silica and largely crystalline hafnia", "design": {"dopant": "Ge", "codopant": "Lu", "share": 75}, "added_cations_1e14_per_cm2": {"Ge": 1.81, "Lu": 5.44}, "method": "Learned potentials made this structure. NEP89 quenched the two films, and PET-MAD relaxed them, and then, with every mass set to 25 u, melted the middle of the stack at 5000 K, held it at 3200 K for 4.5 ps, cooled it to 1400 K in 9 ps and then to 100 K, and relaxed it. r²SCAN at 500 eV (PAW, Γ point, dipole correction) then relaxed it for up to 12 steps, towards 0.12 eV/Å. Atoms tagged 0 stayed where the potentials put them, and those tagged 2 moved as one body. The undoped stacks' and crystalline oxides' values were calculated beforehand in the DFT code, with the same PAW files. A threshold shift is the vacuum step of a blank, which is the same stack with a layer of HfO₂, less this stack's.", "check_against_measurements": "This method missed its check: for six elements, differences between mean shifts were 0.32 V off, where 0.25 was allowed and predicting no change gives 0.44. That supports a large change's direction, and not its size. The other quantities are unchecked. No measured shift was compared for Ge. No measured shift was compared for Lu.", "limits": "There is no silicon channel, gate metal or fixed charge, and the layer was put at the interface by hand. The potentials have no explicit long-range electrostatics. PET-MAD's energies favour large dipoles more than r²SCAN's do, so it probably exaggerates differences between layers. The slab's free faces can set its gap. The melt's height is fixed by an assumed volume for each oxide, which the added thickness mostly repeats.", "note": "This is one small glass. Its step scatters from glass to glass by 0.6 to 1.2 V, depending on the layer, so only the mean of many is a prediction. A state's shares are as the DFT code divides it among the atoms, and another division would give other shares.", "zero_of_the_shifts": "The blank only adds HfO₂ to HfO₂, which should shift nothing, yet its vacuum step lies 0.26 ± 0.05 V from that of the stack with no layer, for an unknown cause. So the zero of these shifts is unsure by about that much, and those from the blank were mostly more negative than the measured ones. This layer's mean shift is negative from the blank and positive from the stack with no layer, so the calculation doesn't show which way it moves a threshold.", "threshold_shift_of_all_cells_V": {"mean": -0.256, "standard_error": 0.082, "cells": 127, "mean_from_the_stack_with_no_layer": 0.015}, "r2SCAN": {"vacuum_step_hafnia_less_silica_eV": -3.049, "slab_gap_eV": 3.344, "highest_filled_state_shares": {"Si": 0.03, "O": 0.91, "Hf": 0.01, "Lu": 0.05, "Ge": 0.0}, "lowest_empty_state_shares": {"Si": 0.0, "O": 0.48, "Hf": 0.36, "Lu": 0.02, "Ge": 0.14}, "threshold_shift_V": 1.356, "largest_force_left_eV_per_angstrom": 1.905, "dopants": {"Ge": {"effective_coordination_number": 4.66, "oxygen_bond_angstrom": 1.822, "share_of_its_oxygens_on_Si": 0.11, "share_of_its_oxygens_on_Hf": 0.78}, "Lu": {"effective_coordination_number": 5.37, "oxygen_bond_angstrom": 2.224, "share_of_its_oxygens_on_Si": 0.41, "share_of_its_oxygens_on_Hf": 0.67}}, "Si_O_Si_bridges": 40, "oxygens_on_one_Si": 16, "O_O_bonds": 0}, "structure_from_the_learned_potentials": {"cell_angstrom": [10.5, 10.5, 29.0], "elements": "Si O O O O O Si O O O O O Si Si O Si O O O Si O O O Si O Si Si Si O O Si Si O Si Si Si O O O Si Si O Si O O Si O O O O O Si O Si O O O O Si O Si O Si O O O O O O O O O O O O O O O Hf Hf O O O O O Hf Hf Hf Hf O O O O O O O Hf O Hf Hf O Hf O Hf Hf O O O O O Hf O O O O O O Hf O O O Hf O O Hf Hf O Hf O O Hf O Hf Hf O Hf O O O O O O Hf Hf Lu O O O O Ge O O Ge Lu O O O Lu O Lu O Lu O O Lu", "tags": "110111110011111110000100100001110110001000001000001010101010001011100111111222121221212111212211212222212221112112122112121111122212212211122211111111111111111111111", "positions_angstrom": [[9.882, 1.191, 11.886], [0.321, 5.058, 15.861], [5.498, 1.942, 7.874], [0.737, 1.688, 12.67], [8.568, 1.979, 12.539], [3.546, 8.192, 9.808], [2.567, 6.935, 9.511], [9.93, 7.04, 13.948], [8.62, 5.064, 6.774], [3.021, 6.167, 8.08], [6.159, 1.892, 11.374], [7.654, 3.977, 11.118], [4.878, 8.633, 10.614], [7.228, 2.828, 12.168], [5.674, 6.234, 14.139], [2.508, 8.526, 14.441], [9.599, 5.872, 11.497], [2.45, 4.68, 5.871], [6.457, 4.384, 8.103], [3.416, 8.642, 6.335], [3.221, 0.674, 7.514], [8.176, 5.868, 9.349], [1.993, 8.897, 7.131], [6.089, 3.212, 7.051], [3.633, 4.847, 12.961], [8.752, 9.887, 7.396], [2.376, 6.126, 6.565], [6.188, 8.374, 7.886], [5.011, 3.895, 6.048], [3.858, 1.685, 9.98], [2.54, 5.905, 12.511], [4.695, 1.237, 11.299], [9.232, 0.253, 6.096], [8.128, 5.512, 10.928], [0.892, 3.585, 16.002], [0.744, 7.982, 7.657], [3.233, 3.182, 7.866], [9.786, 8.64, 7.568], [1.088, 7.543, 9.181], [7.53, 5.58, 7.89], [8.826, 3.444, 6.675], [0.48, 1.343, 7.714], [0.002, 1.269, 6.154], [3.533, 9.895, 5.304], [2.539, 6.076, 10.874], [3.462, 3.5, 6.267], [7.404, 2.807, 6.204], [4.726, 8.61, 7.268], [8.807, 0.345, 8.715], [3.287, 2.171, 5.36], [6.574, 7.01, 17.863], [3.953, 1.818, 8.415], [1.125, 5.27, 12.958], [2.821, 0.724, 5.907], [4.795, 10.136, 11.194], [9.991, 2.781, 5.747], [3.827, 1.769, 12.545], [9.069, 2.975, 8.217], [6.217, 7.172, 12.904], [6.768, 6.92, 7.468], [9.789, 1.638, 8.774], [0.836, 6.633, 6.727], [10.069, 5.649, 13.036], [7.237, 9.408, 7.222], [6.766, 3.263, 18.774], [9.599, 10.137, 12.098], [10.152, 2.501, 15.899], [3.229, 7.18, 5.654], [1.272, 0.677, 5.393], [6.988, 8.405, 13.583], [6.586, 3.311, 13.604], [6.082, 8.534, 9.503], [9.102, 5.293, 20.047], [6.329, 8.853, 19.658], [8.917, 1.763, 19.974], [10.135, 5.347, 23.646], [2.078, 5.353, 23.686], [7.646, 3.604, 21.878], [2.823, 5.45, 17.933], [0.93, 0.097, 23.266], [1.324, 6.92, 17.672], [10.172, 3.596, 21.689], [2.079, 8.846, 23.686], [7.292, 4.863, 16.387], [4.88, 5.359, 23.627], [10.337, 0.01, 19.628], [3.51, 8.851, 22.151], [2.644, 1.882, 18.269], [7.72, 5.244, 18.264], [3.989, 0.288, 17.868], [4.881, 1.858, 23.629], [9.103, 8.884, 19.935], [10.172, 7.098, 21.69], [4.921, 7.103, 21.669], [1.425, 3.526, 17.591], [4.566, 1.876, 15.361], [8.763, 5.354, 22.174], [1.104, 1.801, 19.59], [8.762, 1.854, 22.173], [0.93, 7.099, 23.268], [7.648, 7.106, 21.878], [6.171, 0.107, 23.261], [4.88, 8.856, 23.625], [5.662, 0.78, 16.525], [0.932, 3.598, 23.268], [2.392, 0.099, 21.868], [4.92, 3.602, 21.673], [9.892, 0.085, 14.867], [7.422, 1.841, 16.524], [3.771, 5.412, 19.88], [6.172, 3.605, 23.261], [1.132, 5.276, 19.556], [9.116, 3.48, 18.086], [7.32, 5.356, 23.69], [1.037, 8.991, 19.172], [2.394, 3.602, 21.871], [10.135, 8.855, 23.645], [5.062, 10.394, 19.653], [3.961, 1.82, 20.002], [2.082, 1.848, 23.685], [6.178, 9.384, 16.435], [6.172, 7.106, 23.258], [6.283, 5.441, 19.772], [3.779, 8.88, 20.036], [5.219, 7.189, 19.54], [10.318, 7.028, 16.03], [2.376, 10.032, 13.891], [3.512, 1.851, 22.154], [7.323, 1.858, 23.696], [7.644, 0.108, 21.879], [5.079, 3.768, 19.651], [7.32, 8.858, 23.691], [3.51, 5.354, 22.153], [2.328, 1.478, 13.722], [2.392, 7.101, 21.866], [8.762, 8.857, 22.172], [6.636, 0.68, 18.561], [3.708, 8.519, 15.546], [3.848, 3.506, 18.097], [4.919, 0.104, 21.672], [10.14, 1.848, 23.642], [10.17, 0.095, 21.686], [0.04, 7.038, 19.468], [10.454, 3.658, 19.567], [7.763, 8.834, 17.834], [5.017, 7.692, 11.914], [3.881, 5.385, 16.222], [8.9, 8.392, 16.066], [2.579, 7.368, 13.323], [7.955, 1.979, 18.317], [1.427, 0.55, 17.077], [7.127, 6.381, 11.829], [10.308, 0.759, 16.325], [2.471, 8.838, 17.442], [10.142, 1.75, 10.342], [9.259, 6.733, 17.965], [1.264, 8.357, 15.544], [8.968, 9.011, 13.76], [3.92, 7.257, 17.984], [8.165, 3.464, 15.106], [9.199, 4.525, 13.726], [5.32, 7.202, 16.012], [2.076, 3.023, 15.069], [9.299, 0.439, 17.819], [4.674, 4.134, 14.541]]}, "structure_after_r2SCAN": {"cell_angstrom": [10.5, 10.5, 29.0], "elements": "Si O O O O O Si O O O O O Si Si O Si O O O Si O O O Si O Si Si Si O O Si Si O Si Si Si O O O Si Si O Si O O Si O O O O O Si O Si O O O O Si O Si O Si O O O O O O O O O O O O O O O Hf Hf O O O O O Hf Hf Hf Hf O O O O O O O Hf O Hf Hf O Hf O Hf Hf O O O O O Hf O O O O O O Hf O O O Hf O O Hf Hf O Hf O O Hf O Hf Hf O Hf O O O O O O Hf Hf Lu O O O O Ge O O Ge Lu O O O Lu O Lu O Lu O O Lu", "tags": "110111110011111110000100100001110110001000001000001010101010001011100111111222121221212111212211212222212221112112122112121111122212212211122211111111111111111111111", "positions_angstrom": [[9.963, 1.006, 11.754], [0.562, 4.764, 15.536], [5.498, 1.942, 7.874], [0.89, 1.397, 12.465], [8.728, 1.849, 12.481], [3.602, 8.126, 9.912], [2.59, 6.926, 9.48], [10.346, 6.847, 13.608], [8.62, 5.064, 6.774], [3.021, 6.167, 8.08], [6.322, 1.814, 11.241], [7.723, 4.008, 11.188], [4.988, 8.547, 10.618], [7.383, 2.705, 12.086], [6.009, 5.843, 13.833], [2.971, 8.25, 14.127], [9.966, 5.568, 11.204], [2.45, 4.68, 5.871], [6.457, 4.384, 8.103], [3.416, 8.642, 6.335], [3.221, 0.674, 7.514], [8.233, 5.842, 9.316], [1.993, 8.897, 7.131], [6.089, 3.212, 7.051], [3.976, 4.595, 12.538], [8.752, 9.887, 7.396], [2.376, 6.126, 6.565], [6.188, 8.374, 7.886], [5.011, 3.895, 6.048], [3.938, 1.607, 9.995], [2.8, 5.612, 12.264], [4.858, 1.147, 11.255], [9.232, 0.253, 6.096], [8.391, 5.443, 10.855], [1.313, 3.364, 15.651], [0.744, 7.982, 7.657], [3.233, 3.182, 7.866], [9.786, 8.64, 7.568], [1.123, 7.577, 9.19], [7.53, 5.58, 7.89], [8.826, 3.444, 6.675], [0.48, 1.343, 7.714], [0.002, 1.269, 6.154], [3.533, 9.895, 5.304], [2.583, 5.884, 10.686], [3.462, 3.5, 6.267], [7.404, 2.807, 6.204], [4.726, 8.61, 7.268], [8.807, 0.345, 8.715], [3.287, 2.171, 5.36], [7.156, 6.743, 17.564], [3.953, 1.818, 8.415], [1.437, 4.926, 12.805], [2.821, 0.724, 5.907], [4.934, 10.042, 11.23], [9.991, 2.781, 5.747], [4.114, 1.645, 12.628], [9.069, 2.975, 8.217], [6.521, 6.947, 12.757], [6.768, 6.92, 7.468], [9.789, 1.638, 8.774], [0.836, 6.633, 6.727], [10.411, 5.415, 12.755], [7.237, 9.408, 7.222], [7.384, 2.98, 18.501], [9.612, 9.962, 11.898], [10.64, 2.197, 15.525], [3.229, 7.18, 5.654], [1.272, 0.677, 5.393], [7.112, 8.079, 13.737], [6.777, 2.98, 13.598], [6.146, 8.526, 9.489], [9.761, 5.001, 19.707], [6.936, 8.58, 19.355], [9.561, 1.475, 19.64], [10.805, 5.061, 23.302], [2.748, 5.066, 23.341], [8.316, 3.318, 21.533], [3.377, 5.212, 17.609], [1.6, -0.189, 22.922], [1.845, 6.631, 17.326], [10.842, 3.31, 21.345], [2.749, 8.56, 23.342], [7.78, 4.613, 16.157], [5.55, 5.072, 23.283], [11.033, -0.23, 19.274], [4.18, 8.565, 21.807], [3.437, 1.624, 17.539], [8.326, 4.992, 17.985], [4.542, -0.214, 17.602], [5.551, 1.572, 23.285], [9.745, 8.618, 19.614], [10.842, 6.812, 21.345], [5.591, 6.817, 21.325], [1.981, 3.309, 17.165], [4.635, 1.707, 15.95], [9.433, 5.068, 21.829], [1.792, 1.475, 18.994], [9.433, 1.568, 21.829], [1.6, 6.813, 22.924], [8.318, 6.82, 21.534], [6.841, -0.18, 22.917], [5.55, 8.57, 23.281], [6.254, 0.475, 16.343], [1.602, 3.312, 22.924], [3.062, -0.188, 21.524], [5.59, 3.316, 21.329], [10.345, -0.215, 14.5], [7.99, 1.543, 16.234], [4.408, 5.178, 19.616], [6.843, 3.319, 22.916], [1.758, 4.993, 19.232], [9.735, 3.185, 17.758], [7.99, 5.07, 23.346], [1.656, 8.721, 18.8], [3.065, 3.316, 21.527], [10.805, 8.568, 23.301], [5.621, 10.086, 19.334], [4.644, 1.546, 19.587], [2.752, 1.562, 23.341], [6.746, 9.113, 16.209], [6.843, 6.82, 22.914], [6.906, 5.166, 19.469], [4.397, 8.554, 19.742], [5.82, 6.901, 19.2], [10.821, 6.774, 15.7], [2.802, 9.724, 13.514], [4.182, 1.565, 21.81], [7.993, 1.572, 23.351], [8.314, -0.178, 21.535], [5.666, 3.501, 19.323], [7.99, 8.571, 23.347], [4.181, 5.067, 21.809], [2.435, 1.148, 13.513], [3.062, 6.815, 21.522], [9.432, 8.571, 21.828], [7.197, 0.43, 18.248], [4.232, 8.24, 15.164], [4.4, 3.382, 17.827], [5.589, -0.182, 21.328], [10.81, 1.562, 23.298], [10.841, -0.192, 21.342], [0.644, 6.753, 19.119], [11.15, 3.332, 19.182], [8.384, 8.514, 17.614], [5.335, 7.53, 11.817], [4.065, 5.091, 15.828], [9.37, 8.101, 15.753], [2.903, 7.051, 13.076], [8.57, 1.722, 18.018], [2.04, 0.313, 16.446], [7.729, 6.559, 11.807], [10.828, 0.454, 15.954], [3.062, 8.54, 17.081], [10.191, 1.738, 10.308], [9.815, 6.508, 17.661], [1.766, 8.115, 15.26], [9.196, 8.715, 13.559], [4.497, 6.976, 17.641], [8.584, 3.24, 14.852], [9.395, 4.408, 13.418], [5.956, 7.022, 15.642], [2.471, 2.866, 14.645], [9.917, 0.13, 17.491], [4.778, 3.834, 14.248]]}, "run_times": ["melt and quench of 2 cells with the learned potential PET-MAD, 64 runs (165 atoms): 2,014 to 6,081 s each on 4 vCPUs (AMD EPYC, Intel Xeon).", "r²SCAN relaxation, 128 runs (165 atoms): 111 to 1,196 s each on 16 vCPUs (AMD EPYC, Intel Xeon).", "HSE06 single point, 4 runs (165 atoms): 721 to 975 s each on 16 vCPUs (AMD EPYC, Intel Xeon)."]}